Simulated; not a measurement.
{"material": "amorphous SiO₂/largely crystalline HfO₂ with an oxide layer of 75% Ca and 25% Ra", "family": "dipole layers between amorphous silica and largely crystalline hafnia", "design": {"dopant": "Ca", "codopant": "Ra", "share": 25}, "added_cations_1e14_per_cm2": {"Ca": 5.44, "Ra": 1.81}, "method": "Learned potentials made this structure. NEP89 quenched the two films, and PET-MAD relaxed them, and then, with every mass set to 25 u, melted the middle of the stack at 5000 K, held it at 3200 K for 4.5 ps, cooled it to 1400 K in 9 ps and then to 100 K, and relaxed it. r²SCAN at 500 eV (PAW, Γ point, dipole correction) then relaxed it for up to 12 steps, towards 0.12 eV/Å. Atoms tagged 0 stayed where the potentials put them, and those tagged 2 moved as one body. The undoped stacks' and crystalline oxides' values were calculated beforehand in the DFT code, with the same PAW files. A threshold shift is the vacuum step of a blank, which is the same stack with a layer of HfO₂, less this stack's.", "check_against_measurements": "This method missed its check: for six elements, differences between mean shifts were 0.32 V off, where 0.25 was allowed and predicting no change gives 0.44. That supports a large change's direction, and not its size. The other quantities are unchecked. No measured shift was compared for Ca. No measured shift was compared for Ra.", "limits": "There is no silicon channel, gate metal or fixed charge, and the layer was put at the interface by hand. The potentials have no explicit long-range electrostatics. PET-MAD's energies favour large dipoles more than r²SCAN's do, so it probably exaggerates differences between layers. The slab's free faces can set its gap. The melt's height is fixed by an assumed volume for each oxide, which the added thickness mostly repeats.", "note": "This is one small glass. Its step scatters from glass to glass by 0.6 to 1.2 V, depending on the layer, so only the mean of many is a prediction. A state's shares are as the DFT code divides it among the atoms, and another division would give other shares.", "zero_of_the_shifts": "The blank only adds HfO₂ to HfO₂, which should shift nothing, yet its vacuum step lies 0.26 ± 0.05 V from that of the stack with no layer, for an unknown cause. So the zero of these shifts is unsure by about that much, and those from the blank were mostly more negative than the measured ones.", "threshold_shift_of_all_cells_V": {"mean": -1.107, "standard_error": 0.083, "cells": 127, "mean_from_the_stack_with_no_layer": -0.846}, "r2SCAN": {"vacuum_step_hafnia_less_silica_eV": -1.179, "slab_gap_eV": 3.999, "highest_filled_state_shares": {"O": 0.95, "Si": 0.0, "Hf": 0.04, "Ca": 0.02, "Ra": 0.0}, "lowest_empty_state_shares": {"O": 0.52, "Si": 0.02, "Hf": 0.33, "Ca": 0.1, "Ra": 0.04}, "threshold_shift_V": -0.82, "largest_force_left_eV_per_angstrom": 0.088, "dopants": {"Ca": {"effective_coordination_number": 4.29, "oxygen_bond_angstrom": 2.303, "share_of_its_oxygens_on_Si": 0.55, "share_of_its_oxygens_on_Hf": 0.45}, "Ra": {"effective_coordination_number": 7.54, "oxygen_bond_angstrom": 2.838, "share_of_its_oxygens_on_Si": 0.06, "share_of_its_oxygens_on_Hf": 0.94}}, "Si_O_Si_bridges": 46, "oxygens_on_one_Si": 5, "O_O_bonds": 0}, "HSE06_on_that_structure": {"vacuum_step_hafnia_less_silica_eV": -1.304, "slab_gap_eV": 4.952}, "structure_from_the_learned_potentials": {"cell_angstrom": [10.5, 10.5, 29.0], "elements": "O O O O Si O O Si O O O Si O O Si O O Si O O O O O O O O O O Si O Si O Si O O Si O Si O O O O Si O Si O O Si O O Si Si Si O O Si O O O O O Si Si O Si Si O Si Si Si O O O O O O O O O O O Hf Hf O Hf Hf O O O O O O O O O O O O O Hf O Hf O Hf O O O Hf O O O O Hf O O O O O Hf O Hf O Hf Hf Hf Hf Hf Hf Hf Hf O O O Hf Hf O O Hf O O O Hf O Hf Ca Ra Ca O O O O Ca Ca O Ca O Ra O Ca O", "tags": "1011110101001111001100110100100110001000100101010101011100000001010010011121111122212121112221212222221212111222111122121121111121221222222211121111111111111111", "positions_angstrom": [[1.357, 1.953, 9.894], [8.316, 8.392, 5.461], [1.53, 0.466, 11.929], [8.48, 1.607, 11.294], [1.756, 2.173, 11.498], [8.182, 7.071, 12.23], [6.318, 6.711, 5.282], [4.722, 2.4, 11.578], [1.421, 1.264, 5.536], [0.293, 2.648, 12.221], [6.534, 1.057, 5.961], [5.37, 5.598, 5.974], [3.737, 10.255, 10.324], [8.669, 3.948, 12.565], [9.015, 7.552, 10.852], [4.153, 4.964, 9.548], [9.181, 1.003, 5.602], [1.27, 0.757, 8.833], [7.446, 10.203, 12.822], [6.396, 0.123, 10.366], [0.269, 9.429, 5.737], [5.67, 9.144, 5.769], [10.438, 6.22, 13.825], [3.452, 7.405, 9.304], [2.613, 5.385, 7.577], [4.83, 4.016, 11.826], [7.86, 4.992, 8.138], [8.038, 2.604, 7.319], [3.556, 4.706, 11.024], [3.978, 0.631, 5.737], [2.709, 4.539, 6.193], [9.288, 6.28, 9.945], [3.774, 7.582, 10.909], [3.137, 3.019, 6.49], [5.168, 0.045, 8.034], [8.206, 8.943, 8.361], [1.283, 9.83, 9.616], [0.126, 0.5, 6.12], [1.202, 4.577, 5.601], [2.591, 0.856, 7.906], [2.222, 3.856, 11.212], [9.595, 8.329, 7.782], [6.825, 8.054, 6.044], [3.274, 6.168, 11.682], [2.78, 1.459, 6.405], [4.818, 2.05, 9.982], [8.992, 4.563, 5.799], [9.533, 7.396, 13.202], [10.44, 6.802, 5.808], [8.342, 8.736, 9.976], [10.389, 5.257, 6.281], [2.238, 9.927, 10.938], [3.793, 6.082, 8.418], [10.296, 7.993, 11.824], [9.435, 3.69, 9.991], [7.148, 0.748, 11.666], [3.939, 5.173, 5.305], [8.042, 10.459, 7.796], [7.034, 8.044, 7.672], [0.086, 0.824, 7.732], [4.993, 6.322, 7.374], [9.786, 8.22, 6.167], [7.77, 4.099, 6.789], [5.218, 7.93, 11.353], [9.235, 4.966, 9.008], [4.998, 0.458, 9.587], [6.305, 4.276, 6.13], [5.329, 0.082, 6.411], [9.332, 3.006, 11.47], [7.97, 1.132, 6.684], [10.423, 5.112, 7.916], [2.566, 8.487, 11.638], [9.146, 5.086, 17.71], [9.81, 3.757, 20.118], [5.741, 7.112, 23.664], [9.863, 7.107, 20.036], [4.646, 3.554, 19.957], [3.766, 4.767, 17.689], [4.375, 0.07, 20.092], [2.019, 8.349, 18.858], [8.503, 1.86, 21.901], [1.783, 8.857, 23.29], [4.37, 0.108, 22.191], [3.448, 6.686, 15.135], [9.617, 3.61, 22.19], [5.51, 5.285, 18.96], [5.782, 5.355, 21.708], [4.975, 9.188, 17.967], [4.046, 1.458, 17.896], [4.536, 6.975, 20.011], [8.183, 7.106, 23.716], [2.931, 0.108, 23.714], [3.254, 5.359, 21.902], [4.526, 3.271, 15.544], [0.49, 7.11, 23.662], [1.721, 3.043, 18.633], [5.741, 3.608, 23.665], [0.533, 8.856, 21.705], [2.931, 3.608, 23.718], [1.783, 5.358, 23.29], [8.182, 0.107, 23.714], [7.035, 8.857, 23.291], [1.413, 0.324, 19.177], [1.784, 1.856, 23.29], [7.096, 6.878, 19.255], [0.532, 5.359, 21.704], [9.626, 0.203, 20.074], [8.336, 0.244, 18.217], [6.908, 10.298, 19.531], [3.254, 1.859, 21.901], [8.505, 8.857, 21.901], [8.503, 5.359, 21.9], [8.679, 5.411, 19.602], [1.543, 3.488, 15.72], [2.894, 9.733, 16.49], [9.432, 1.963, 18.009], [8.182, 3.61, 23.718], [5.781, 1.85, 21.708], [3.102, 10.093, 18.436], [0.531, 1.849, 21.706], [2.939, 3.079, 16.954], [5.447, 9.129, 15.049], [7.034, 1.856, 23.292], [5.901, 8.522, 19.616], [4.881, 5.263, 15.808], [0.254, 8.996, 19.523], [0.316, 2.024, 19.518], [8.007, 3.407, 17.254], [4.368, 3.609, 22.194], [5.454, 1.742, 19.498], [2.931, 7.108, 23.715], [5.782, 8.856, 21.708], [9.492, 9.08, 17.999], [9.62, 0.109, 22.189], [7.034, 5.358, 23.292], [3.254, 8.858, 21.901], [0.491, 3.61, 23.66], [4.369, 7.11, 22.191], [5.741, 0.109, 23.664], [0.49, 0.108, 23.662], [6.758, 1.864, 17.944], [4.202, 8.258, 16.196], [7.724, 10.402, 16.356], [9.62, 7.109, 22.189], [6.793, 3.905, 13.598], [7.964, 7.304, 16.462], [2.043, 6.96, 13.42], [6.231, 5.883, 14.51], [8.306, 3.084, 15.349], [6.405, 4.642, 17.112], [7.164, 4.157, 19.437], [10.324, 3.948, 14.336], [5.577, 0.725, 16.167], [3.319, 1.932, 12.177], [6.335, 8.139, 13.171], [5.226, 6.795, 17.21], [1.894, 5.708, 19.324], [6.057, 1.849, 12.351], [8.821, 0.137, 14.476], [9.123, 8.441, 14.335]]}, "structure_after_r2SCAN": {"cell_angstrom": [10.5, 10.5, 29.0], "elements": "O O O O Si O O Si O O O Si O O Si O O Si O O O O O O O O O O Si O Si O Si O O Si O Si O O O O Si O Si O O Si O O Si Si Si O O Si O O O O O Si Si O Si Si O Si Si Si O O O O O O O O O O O Hf Hf O Hf Hf O O O O O O O O O O O O O Hf O Hf O Hf O O O Hf O O O O Hf O O O O O Hf O Hf O Hf Hf Hf Hf Hf Hf Hf Hf O O O Hf Hf O O Hf O O O Hf O Hf Ca Ra Ca O O O O Ca Ca O Ca O Ra O Ca O", "tags": "1011110101001111001100110100100110001000100101010101011100000001010010011121111122212121112221212222221212111222111122121121111121221222222211121111111111111111", "positions_angstrom": [[1.368, 1.954, 9.886], [8.316, 8.392, 5.461], [1.512, 0.479, 11.926], [8.465, 1.591, 11.202], [1.723, 2.188, 11.498], [8.061, 7.114, 12.196], [6.318, 6.711, 5.282], [4.689, 2.406, 11.555], [1.421, 1.264, 5.536], [0.238, 2.659, 12.169], [6.534, 1.057, 5.961], [5.37, 5.598, 5.974], [3.703, 10.263, 10.302], [8.559, 3.941, 12.439], [8.955, 7.545, 10.849], [4.153, 4.967, 9.539], [9.181, 1.003, 5.602], [1.27, 0.757, 8.833], [7.431, 10.23, 12.773], [6.362, 0.13, 10.351], [0.269, 9.429, 5.737], [5.67, 9.144, 5.769], [10.22, 6.236, 13.811], [3.389, 7.404, 9.262], [2.613, 5.385, 7.577], [4.79, 4.026, 11.794], [7.86, 4.992, 8.138], [8.038, 2.604, 7.319], [3.519, 4.72, 11.002], [3.978, 0.631, 5.737], [2.709, 4.539, 6.193], [9.274, 6.268, 9.964], [3.734, 7.593, 10.857], [3.137, 3.019, 6.49], [5.168, 0.045, 8.034], [8.206, 8.943, 8.361], [1.252, 9.834, 9.611], [0.126, 0.5, 6.12], [1.202, 4.577, 5.601], [2.591, 0.856, 7.906], [2.185, 3.875, 11.192], [9.595, 8.329, 7.782], [6.825, 8.054, 6.044], [3.246, 6.187, 11.638], [2.78, 1.459, 6.405], [4.773, 2.056, 9.959], [8.992, 4.563, 5.799], [9.372, 7.443, 13.208], [10.44, 6.802, 5.808], [8.316, 8.736, 9.968], [10.389, 5.257, 6.281], [2.211, 9.946, 10.927], [3.793, 6.082, 8.418], [10.22, 7.983, 11.841], [9.443, 3.661, 9.926], [7.128, 0.777, 11.63], [3.939, 5.173, 5.305], [8.042, 10.459, 7.796], [7.034, 8.044, 7.672], [0.086, 0.824, 7.732], [4.993, 6.322, 7.374], [9.786, 8.22, 6.167], [7.77, 4.099, 6.789], [5.19, 7.954, 11.228], [9.235, 4.966, 9.008], [4.968, 0.465, 9.578], [6.305, 4.276, 6.13], [5.329, 0.082, 6.411], [9.293, 2.994, 11.402], [7.97, 1.132, 6.684], [10.423, 5.112, 7.916], [2.524, 8.49, 11.585], [8.814, 5.475, 17.538], [9.451, 4.135, 19.894], [5.366, 7.503, 23.436], [9.492, 7.509, 19.818], [4.269, 3.926, 19.721], [3.411, 5.129, 17.427], [4.002, 0.432, 19.859], [1.639, 8.713, 18.614], [8.129, 2.252, 21.674], [1.409, 9.248, 23.063], [3.995, 0.5, 21.963], [3.157, 6.979, 14.887], [9.243, 4.002, 21.963], [5.13, 5.669, 18.733], [5.407, 5.746, 21.48], [4.602, 9.523, 17.729], [3.724, 1.789, 17.66], [4.16, 7.368, 19.785], [7.808, 7.498, 23.489], [2.556, 0.499, 23.487], [2.88, 5.75, 21.675], [4.264, 3.585, 15.338], [0.116, 7.501, 23.435], [1.388, 3.409, 18.409], [5.366, 3.999, 23.438], [0.158, 9.248, 21.478], [2.557, 3.999, 23.49], [1.408, 5.749, 23.062], [7.808, 0.499, 23.487], [6.661, 9.248, 23.064], [1.056, 0.698, 18.934], [1.409, 2.247, 23.063], [6.723, 7.267, 19.058], [0.157, 5.75, 21.476], [9.257, 0.593, 19.848], [7.987, 0.633, 18.002], [6.541, 10.658, 19.291], [2.88, 2.251, 21.674], [8.131, 9.249, 21.674], [8.128, 5.75, 21.673], [8.312, 5.814, 19.408], [1.273, 3.495, 15.479], [2.562, 10.081, 16.234], [9.098, 2.339, 17.78], [7.807, 4.001, 23.49], [5.407, 2.241, 21.481], [2.729, 10.419, 18.183], [0.156, 2.24, 21.479], [2.662, 3.374, 16.764], [5.165, 9.4, 14.832], [6.659, 2.248, 23.065], [5.518, 8.899, 19.4], [4.587, 5.575, 15.582], [-0.105, 9.381, 19.293], [-0.025, 2.411, 19.284], [7.664, 3.806, 17.111], [3.994, 4.001, 21.967], [5.08, 2.106, 19.264], [2.557, 7.499, 23.488], [5.408, 9.247, 21.48], [9.157, 9.48, 17.762], [9.245, 0.5, 21.961], [6.66, 5.749, 23.065], [2.88, 9.249, 21.673], [0.116, 4.001, 23.432], [3.995, 7.501, 21.964], [5.367, 0.5, 23.436], [0.116, 0.5, 23.435], [6.416, 2.236, 17.747], [3.863, 8.586, 15.946], [7.411, 10.76, 16.134], [9.245, 7.5, 21.961], [6.64, 4.19, 13.436], [7.561, 7.677, 16.364], [1.771, 6.948, 13.197], [5.99, 6.164, 14.309], [7.96, 3.495, 15.221], [6.065, 5.024, 16.934], [6.799, 4.55, 19.24], [10.038, 4.026, 14.279], [5.274, 1.057, 15.883], [3.29, 1.956, 12.176], [6.175, 8.257, 13.105], [4.875, 7.141, 16.974], [1.51, 6.025, 19.141], [6.035, 1.876, 12.308], [8.776, 0.204, 14.439], [9.009, 8.53, 14.295]]}, "run_times": ["melt and quench of 2 cells with the learned potential PET-MAD, 64 runs (160 atoms): 3,443 to 6,582 s each on 4 vCPUs (AMD EPYC, Intel Xeon).", "r²SCAN relaxation, 127 runs (160 atoms): 231 to 2,718 s each on 16 vCPUs (AMD EPYC, Intel Xeon).", "HSE06 single point, 4 runs (160 atoms): 812 to 946 s each on 16 vCPUs (Intel Xeon)."]}